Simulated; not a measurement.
{"formula": "CaZrPt2", "space_group": "P4/mmm", "property": "Bader charges", "method": {"name": "r²SCAN, with Bader's analysis of the density", "program": "our DFT code", "known_error": "In our tests on over 100 crystals, our DFT code's and VASP's mean charges of an element differed by 0.01 e in the median, and by about 0.3 e at most, in perchlorates, where our DFT code's match a calculation with all the electrons."}, "notes": ["A Bader charge is not an oxidation state: in a salt it's usually smaller, and in an alloy it also counts how the atoms share the space.", "Our own script averages the atoms' charges, and gives any maximum of the density on a bond between two like atoms of a non-metal or metalloid to those atoms.", "Electrons between the atoms, as in an electride, count as an atom's unless the density has a maximum there.", "The values leave out spin–orbit coupling."], "values": {"mean_charges_e": {"Ca": 1.38, "Zr": 1.84, "Pt": -1.61}, "mean_basin_volumes_Å3": {"Ca": 13.6, "Zr": 12.6, "Pt": 27.6}}, "structure": {"cell": {"a": 3.373, "c": 7.149}, "sites": [["Ca", "1a", 0, 0, 0], ["Zr", "1b", 0, 0, 0.5], ["Pt", "2h", 0.5, 0.5, 0.2931]], "relaxed_in": "r²SCAN", "starting_structure": "a calculated one from the Alexandria database"}, "ground_state": {"method": "r²SCAN", "program": "our DFT code", "energy_above_hull_meV_per_atom": 31, "magnetic_order": "none"}, "run_times": {"this_property": ["Our DFT code, r²SCAN single point with Bader charges (4 atoms, 2,700 k-points): 17 s on 4 vCPUs (AMD EPYC)."]}}